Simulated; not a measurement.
{"material": "amorphous SiO₂/largely crystalline HfO₂ with an oxide layer of 50% Ta and 50% Y, at 3.6×10¹⁴ cations/cm²", "family": "thinner and thicker dipole layers between amorphous silica and largely crystalline hafnia", "design": {"dopant": "Y", "codopant": "Ta", "share": 50, "cations": 4}, "added_cations_1e14_per_cm2": {"Ta": 1.81, "Y": 1.81}, "method": "Learned potentials made this structure. NEP89 quenched the two films, and PET-MAD relaxed them, and then, with every mass set to 25 u, melted the middle of the stack at 5000 K, held it at 3200 K for 4.5 ps, cooled it to 1400 K in 9 ps and then to 100 K, and relaxed it. r²SCAN at 500 eV (PAW, Γ point, dipole correction) then relaxed it for up to 12 steps, towards 0.12 eV/Å. Atoms tagged 0 stayed where the potentials put them, and those tagged 2 moved as one body. The undoped stacks' and crystalline oxides' values were calculated beforehand in the DFT code, with the same PAW files. A threshold shift is the vacuum step of a blank, which is the same stack with a layer of HfO₂, less this stack's. The blank's layer has as many cations as this one. What HSE06 adds to the blank is taken from a blank with eight. No cell was tested for whether bonds still join the silica to the hafnia.", "check_against_measurements": "At this dose the method failed its check. With La, Al and Y, mean shifts from the blank were 0.165 V off, where predicting no shift gives 0.166, though the three came out in the measured order. From the stack with no layer, which wasn't the check's zero, they were 0.05 V off. The measured values were interpolated or scaled from other doses, and the other elements and quantities are unchecked at this one. Measured with Ta alone, in other stacks: about +0.1 V from a cap of unknown dose (Sato et al., VLSI Symposium 2008). Measured with Y alone, in other stacks: −0.14 V for 0.1 nm of its oxide, and −0.22 V for 0.7 nm (Zheng et al., IEEE Transactions on Electron Devices, 2022).", "limits": "There is no silicon channel, gate metal or fixed charge, and the layer was put at the interface by hand. The potentials have no explicit long-range electrostatics. PET-MAD's energies favour large dipoles more than r²SCAN's do, so it probably exaggerates differences between layers. The slab's free faces can set its gap. The melt's height is fixed by an assumed volume for each oxide, which the added thickness mostly repeats.", "note": "This is one small glass. Its step scatters from glass to glass by 0.6 to 1.2 V, depending on the layer, so only the mean of many is a prediction. A state's shares are as the DFT code divides it among the atoms, and another division would give other shares.", "zero_of_the_shifts": "The blank only adds HfO₂ to HfO₂, which should shift nothing, yet its vacuum step lies 0.21 ± 0.05 V from that of the stack with no layer, for an unknown cause. So the zero of these shifts is unsure by about that much, and those from the blank were mostly more negative than the measured ones. This layer's mean shift is negative from the blank and positive from the stack with no layer, so the calculation doesn't show which way it moves a threshold.", "threshold_shift_of_all_cells_V": {"mean": -0.13, "standard_error": 0.082, "cells": 127, "mean_from_the_stack_with_no_layer": 0.084}, "r2SCAN": {"vacuum_step_hafnia_less_silica_eV": -1.998, "slab_gap_eV": 2.835, "highest_filled_state_shares": {"Si": 0.04, "O": 0.95, "Hf": 0.01, "Ta": 0.0, "Y": 0.0}, "lowest_empty_state_shares": {"Si": 0.0, "O": 0.46, "Hf": 0.54, "Ta": 0.0, "Y": 0.0}, "threshold_shift_V": 0.177, "largest_force_left_eV_per_angstrom": 1.34, "dopants": {"Ta": {"effective_coordination_number": 4.87, "oxygen_bond_angstrom": 1.947, "share_of_its_oxygens_on_Si": 0.18, "share_of_its_oxygens_on_Hf": 0.91}, "Y": {"effective_coordination_number": 6.46, "oxygen_bond_angstrom": 2.3, "share_of_its_oxygens_on_Si": 0.67, "share_of_its_oxygens_on_Hf": 0.58}}, "Si_O_Si_bridges": 43, "oxygens_on_one_Si": 10, "O_O_bonds": 0}, "structure_from_the_learned_potentials": {"cell_angstrom": [10.5, 10.5, 28.0], "elements": "Si Si Si O O O O O Si O O O O O O O O O Si O Si O O O Si O O O O O Si O Si O O Si Si O Si Si Si O O O Si O O O Si O O Si O Si Si O O O O O O O O Si O O O Si Si O Si Si Hf O O Hf Hf O Hf O O O O O O Hf O Hf O Hf Hf O O Hf Hf O O O O Hf O O Hf O O O O Hf Hf Hf O Hf O O O O O Hf O O O O O Hf O Hf Hf O Hf O O O Hf O Hf O O O O O Hf O O O Ta Y Ta O O O O O Y O O O", "tags": "101000110010010110110100101010110101100011110110011011010001100101011000122122212221121222221212122211121121112211112121112121221111222221211121111111111111", "positions_angstrom": [[6.573, 7.883, 12.863], [5.356, 6.507, 5.918], [5.547, 1.531, 9.226], [4.18, 5.397, 5.757], [1.628, 4.806, 5.685], [1.114, 8.47, 7.852], [4.761, 2.274, 10.425], [5.548, 3.998, 12.192], [8.049, 5.33, 6.13], [6.78, 2.412, 8.582], [0.67, 1.629, 13.751], [6.089, 2.103, 6.066], [2.906, 4.525, 7.981], [4.661, 1.645, 13.084], [0.042, 10.028, 6.053], [8.661, 3.524, 12.354], [6.284, 6.432, 12.022], [6.75, 5.894, 5.324], [3.05, 5.586, 9.226], [4.473, 9.806, 11.792], [1.043, 8.726, 6.26], [5.379, 8.097, 9.858], [2.514, 9.02, 5.7], [9.442, 9.755, 8.386], [0.18, 1.903, 9.585], [4.476, 9.098, 7.604], [2.994, 7.903, 14.697], [7.927, 3.803, 6.638], [1.832, 5.733, 17.156], [8.487, 1.21, 6.835], [0.529, 4.65, 10.412], [0.885, 1.167, 10.897], [0.017, 8.71, 9.01], [0.483, 4.602, 12.004], [3.513, 2.834, 6.044], [0.335, 0.73, 12.382], [8.462, 2.134, 11.6], [0.571, 7.324, 5.599], [4.574, 1.642, 6.417], [4.758, 7.742, 8.438], [5.426, 2.405, 11.914], [9.122, 2.075, 10.061], [6.066, 0.075, 9.702], [6.899, 1.765, 11.658], [0.358, 5.767, 6.038], [0.908, 3.335, 9.583], [0.833, 8.981, 10.35], [5.62, 6.753, 7.5], [9.351, 6.058, 8.564], [1.64, 5.728, 9.99], [9.457, 5.085, 9.902], [4.083, 9.208, 6.023], [4.243, 5.343, 10.344], [2.706, 6.765, 13.531], [9.804, 0.37, 7.257], [9.532, 7.467, 9.281], [4.896, 7.964, 5.299], [0.142, 5.61, 7.659], [4.504, 1.344, 8.022], [6.918, 8.957, 11.696], [3.95, 5.911, 12.964], [0.369, 1.413, 7.962], [4.37, 0.25, 5.599], [4.959, 5.438, 11.812], [9.456, 5.36, 5.303], [10.065, 7.422, 12.108], [3.315, 7.041, 8.604], [0.798, 8.372, 11.868], [5.65, 9.434, 10.768], [8.207, 6.273, 7.45], [3.06, 4.377, 6.358], [7.349, 2.369, 7.046], [6.166, 7.241, 17.247], [9.901, 5.117, 22.645], [6.404, 7.924, 22.701], [7.781, 9.946, 18.468], [1.155, 9.075, 22.27], [9.903, 10.367, 22.646], [8.152, 3.824, 22.274], [1.905, 8.529, 17.871], [1.153, 7.605, 20.879], [1.151, 5.081, 20.687], [2.902, 5.117, 22.641], [9.371, 5.355, 14.367], [5.514, 8.437, 13.909], [2.903, 1.241, 21.171], [9.228, 9.86, 14.905], [8.155, 9.074, 22.274], [6.4, 2.674, 22.701], [6.402, 1.238, 21.176], [1.152, 3.825, 22.269], [8.15, 2.354, 20.888], [6.166, 6.273, 19.008], [2.904, 6.491, 21.171], [8.414, 2.576, 18.629], [4.661, 10.33, 20.688], [7.604, 8.739, 16.762], [2.904, 7.927, 22.696], [4.658, 5.081, 20.689], [4.653, 3.825, 22.271], [3.216, 0.24, 15.231], [6.074, 0.412, 15.078], [0.693, 10.006, 18.605], [8.153, 7.604, 20.885], [9.826, 1.118, 19.086], [7.906, 7.442, 13.658], [8.152, 5.078, 20.691], [4.391, 5.154, 18.571], [8.07, 4.41, 15.587], [4.567, 10.267, 13.815], [4.655, 7.605, 20.883], [9.901, 1.239, 21.174], [3.306, 6.742, 19.114], [6.806, 1.23, 19.062], [1.808, 5.782, 14.455], [7.73, 6.289, 16.27], [8.152, 10.329, 20.691], [8.851, 7.96, 15.364], [6.402, 5.115, 22.648], [7.282, 3.517, 17.315], [4.758, 2.063, 16.912], [3.06, 3.628, 18.776], [1.151, 10.33, 20.687], [10.025, 1.019, 15.432], [9.906, 7.926, 22.697], [3.975, 8.836, 18.832], [4.656, 9.075, 22.272], [1.151, 2.354, 20.88], [1.325, 4.055, 17.989], [2.924, 0.245, 18.617], [6.707, 3.158, 14.84], [9.531, 2.997, 15.553], [6.404, 6.488, 21.175], [4.653, 2.356, 20.882], [9.902, 6.49, 21.173], [6.403, 10.365, 22.65], [2.904, 10.368, 22.64], [9.556, 8.985, 18.645], [2.901, 2.677, 22.695], [4.283, 8.204, 17.026], [2.899, 1.302, 16.789], [2.153, 7.563, 12.246], [9.903, 2.676, 22.698], [6.028, 8.939, 18.731], [2.053, 7.392, 16.307], [8.805, 5.739, 12.261], [6.434, 1.854, 16.148], [9.217, 0.882, 12.343], [4.955, 5.663, 16.794], [8.193, 1.064, 16.957], [9.926, 3.85, 18.497], [0.838, 9.749, 12.76], [0.572, 3.994, 14.096], [0.304, 7.715, 15.873], [0.809, 0.46, 16.834], [1.719, 2.917, 16.41]]}, "structure_after_r2SCAN": {"cell_angstrom": [10.5, 10.5, 28.0], "elements": "Si Si Si O O O O O Si O O O O O O O O O Si O Si O O O Si O O O O O Si O Si O O Si Si O Si Si Si O O O Si O O O Si O O Si O Si Si O O O O O O O O Si O O O Si Si O Si Si Hf O O Hf Hf O Hf O O O O O O Hf O Hf O Hf Hf O O Hf Hf O O O O Hf O O Hf O O O O Hf Hf Hf O Hf O O O O O Hf O O O O O Hf O Hf Hf O Hf O O O Hf O Hf O O O O O Hf O O O Ta Y Ta O O O O O Y O O O", "tags": "101000110010010110110100101010110101100011110110011011010001100101011000122122212221121222221212122211121121112211112121112121221111222221211121111111111111", "positions_angstrom": [[6.701, 7.67, 12.63], [5.356, 6.507, 5.918], [5.589, 1.465, 9.207], [4.18, 5.397, 5.757], [1.628, 4.806, 5.685], [1.114, 8.47, 7.852], [4.864, 2.114, 10.479], [5.553, 3.859, 12.176], [8.049, 5.33, 6.13], [6.78, 2.412, 8.582], [1.128, 1.744, 13.563], [6.089, 2.103, 6.066], [2.906, 4.525, 7.981], [4.784, 1.396, 13.099], [0.042, 10.028, 6.053], [8.56, 3.596, 12.628], [6.534, 6.24, 11.697], [6.75, 5.894, 5.324], [3.146, 5.56, 9.2], [4.608, 9.738, 11.686], [1.043, 8.726, 6.26], [5.448, 8.044, 9.822], [2.514, 9.02, 5.7], [9.442, 9.755, 8.386], [0.23, 1.94, 9.547], [4.476, 9.098, 7.604], [3.1, 8.078, 14.305], [7.927, 3.803, 6.638], [1.417, 5.34, 16.327], [8.487, 1.21, 6.835], [0.648, 4.592, 10.353], [1.05, 1.175, 10.736], [0.017, 8.71, 9.01], [0.522, 4.432, 11.926], [3.513, 2.834, 6.044], [0.688, 0.885, 12.279], [8.575, 2.199, 11.788], [0.571, 7.324, 5.599], [4.574, 1.642, 6.417], [4.758, 7.742, 8.438], [5.526, 2.238, 11.976], [9.246, 2.193, 10.251], [6.194, 0.025, 9.618], [7.061, 1.686, 11.725], [0.358, 5.767, 6.038], [0.977, 3.347, 9.424], [0.747, 9.051, 10.358], [5.62, 6.753, 7.5], [9.351, 6.058, 8.564], [1.78, 5.68, 10.046], [9.553, 5.068, 9.887], [4.083, 9.208, 6.023], [4.445, 5.202, 10.125], [2.999, 6.926, 13.142], [9.804, 0.37, 7.257], [9.549, 7.45, 9.322], [4.896, 7.964, 5.299], [0.142, 5.61, 7.659], [4.504, 1.344, 8.022], [7.082, 8.845, 11.564], [4.173, 6.004, 12.611], [0.369, 1.413, 7.962], [4.37, 0.25, 5.599], [5.17, 5.299, 11.585], [9.456, 5.36, 5.303], [10.328, 7.511, 12.404], [3.315, 7.041, 8.604], [0.953, 8.478, 11.862], [5.795, 9.379, 10.69], [8.207, 6.273, 7.45], [3.06, 4.377, 6.358], [7.349, 2.369, 7.046], [6.21, 6.554, 16.62], [9.892, 4.204, 21.858], [6.395, 7.011, 21.914], [7.835, 9.321, 17.682], [1.146, 8.162, 21.483], [9.894, 9.454, 21.86], [8.143, 2.911, 21.488], [2.13, 7.77, 17.784], [1.144, 6.692, 20.092], [1.142, 4.168, 19.9], [2.893, 4.204, 21.854], [9.681, 5.399, 14.262], [5.576, 8.122, 13.638], [2.894, 0.328, 20.384], [9.401, 9.441, 14.612], [8.146, 8.161, 21.487], [6.391, 1.761, 21.915], [6.393, 0.325, 20.389], [1.143, 2.912, 21.482], [8.141, 1.44, 20.101], [6.15, 5.432, 18.301], [2.895, 5.578, 20.384], [8.619, 2.06, 18.016], [4.652, 9.417, 19.902], [7.495, 8.201, 16.042], [2.895, 7.014, 21.91], [4.649, 4.168, 19.902], [4.644, 2.912, 21.485], [3.37, 0.153, 15.189], [6.056, -0.091, 15.052], [0.731, 9.278, 17.702], [8.144, 6.691, 20.098], [9.746, 0.272, 18.365], [7.978, 7.18, 13.462], [8.143, 4.165, 19.904], [4.683, 4.004, 17.719], [8.214, 4.011, 14.923], [4.555, 9.954, 13.761], [4.646, 6.692, 20.096], [9.892, 0.326, 20.387], [3.126, 5.35, 18.28], [6.789, 0.563, 18.192], [2.167, 5.886, 14.093], [7.892, 5.736, 15.928], [8.143, 9.416, 19.905], [9.169, 7.52, 15.101], [6.393, 4.202, 21.861], [7.412, 3.138, 16.862], [4.849, 2.167, 16.631], [3.024, 2.723, 18.21], [1.142, 9.417, 19.9], [10.094, 0.714, 14.919], [9.897, 7.014, 21.91], [4.084, 8.217, 18.297], [4.647, 8.162, 21.485], [1.142, 1.441, 20.093], [1.479, 3.947, 17.728], [2.952, -0.27, 18.185], [6.82, 2.586, 14.428], [9.686, 2.773, 15.145], [6.395, 5.576, 20.388], [4.644, 1.442, 20.095], [9.893, 5.577, 20.386], [6.394, 9.452, 21.863], [2.895, 9.454, 21.853], [9.562, 8.252, 17.626], [2.892, 1.764, 21.908], [4.245, 7.48, 16.49], [2.896, 1.268, 16.66], [2.359, 7.674, 11.88], [9.894, 1.764, 21.912], [6.141, 8.16, 18.125], [2.282, 6.96, 15.853], [9.09, 5.75, 12.146], [6.486, 1.505, 15.863], [9.525, 1.052, 12.545], [5.0, 5.006, 16.066], [8.403, 0.757, 16.297], [10.138, 3.238, 17.977], [1.114, 9.883, 12.697], [0.953, 3.962, 14.238], [0.7, 7.898, 15.704], [0.925, 0.249, 16.333], [1.84, 2.844, 16.016]]}, "run_times": ["melt and quench of 2 cells with the learned potential PET-MAD, 64 runs (156 atoms): 2,221 to 5,518 s each on 4 vCPUs (AMD EPYC, Intel Xeon).", "r²SCAN relaxation, 127 runs (156 atoms): 96 to 543 s each on 16 vCPUs (AMD EPYC, Intel Xeon).", "HSE06 single point, 4 runs (156 atoms): 345 to 803 s each on 16 vCPUs (AMD EPYC, Intel Xeon)."]}